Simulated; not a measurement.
{"formula": "CsNaTiS3", "space_group": "C2/c", "property": "spin–orbit splittings at the band edges", "method": {"name": "r²SCAN with spin–orbit coupling", "program": "dft", "known_error": "In our tests on 11 semiconductors with no atom heavier than tellurium, r²SCAN's split-off energies were typically 5% under the measured ones (in Carrier and Wei, arXiv:cond-mat/0403409), while its gaps are usually too narrow, and its spin splittings have had only one test against measurement (Sakano et al., arXiv:1205.3005)."}, "notes": ["The bands, and so the gap, were made self-consistent with spin–orbit coupling, with no atom moved.", "The crystal has an inversion, which with time reversal keeps every level twofold, so no band's spins are split.", "The remaining notes are on the crystal's structure and ground state.", "The gap in r²SCAN+rVV10 is typically 20 to 30% too narrow, by our tests."], "values": {"r²SCAN_gap_without_the_coupling_eV": 1.6, "r²SCAN_gap_with_the_coupling_eV": 1.6, "valence_top_at": "Γ", "conduction_bottom_at": "Γ", "valence_spin_splitting_meV": 0, "valence_spin_splitting_coefficient_α_eV_Å": 0, "conduction_spin_splitting_meV": 0, "conduction_spin_splitting_coefficient_α_eV_Å": 0}, "structure": {"cell": {"a": 7.133, "b": 13.067, "c": 6.745, "beta": 95.74}, "sites": [["Cs", "4e", 0, 0.2389, 0.25], ["Na", "4e", 0, 0.9273, 0.25], ["Ti", "4e", 0, 0.5509, 0.25], ["S", "4e", 0, 0.7187, 0.25], ["S", "8f", 0.2218, 0.479, 0.4977]], "relaxed_in": "r²SCAN+rVV10", "starting_structure": "a calculated one, made by putting other elements into a structure from the Materials Project or the Crystallography Open Database and relaxing it with the learned potential PET-OMat"}, "ground_state": {"method": "r²SCAN+rVV10", "program": "dft", "energy_above_hull_meV_per_atom": 4, "magnetic_order": "none"}, "notes_on_the_results": {"notes": ["Without the coupling, neither edge is a threefold level that lies clear of the other bands, so no split-off energy is given."]}, "run_times": {"this_property": ["r²SCAN single point, 2 runs (12 atoms): 6 s (32 k-points) and 14 s (128 k-points) on 4 vCPUs (AMD EPYC).", "r²SCAN single point with band energies (12 atoms, 32 k-points, bands at 78 k-points): 8 s on 16 vCPUs (AMD EPYC).", "r²SCAN single point with band energies, 3 runs (12 atoms, 32 k-points): from 6 s (bands at 8 k-points) to 8 s (bands at 26 k-points) on 4 vCPUs (AMD EPYC), summing to 20 s.", "r²SCAN+SOC single point with band energies (12 atoms, 32 k-points, with a search for the band edges over many further k-points): 12 s on 16 vCPUs (Intel Xeon).", "Together these used 8.0 vCPU-minutes."]}}